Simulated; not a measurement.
{"formula": "Zn2CoO4", "space_group": "P4_122", "property": "band gap and magnetic moments under pressure", "method": {"name": "r²SCAN+U (U = 2.3 eV on Co), from cells of slightly less and more volume with the shape and atoms relaxed, at 0 K", "program": "dft", "known_error": "In our tests of r²SCAN on nine mostly stiff crystals without moments, the gap's dE/d ln V was on average 1.0 eV from the measured one and its dE/dP 7 meV per GPa, though a soft crystal's error per GPa can be many times that, and those tests say nothing of a magnet's slopes."}, "notes": ["The remaining notes are on the crystal's structure and ground state.", "In our tests on oxides, the gap in r²SCAN with a U missed measured ones by 0.5 eV on average, and was about as often too wide as too narrow.", "r²SCAN+U can choose the wrong magnetic order, or give one to a crystal that really has none."], "caution": "Some of these results are doubtful; see the notes after them.", "structure": {"cell": {"a": 5.862, "c": 8.211}, "sites": [["Zn", "4a", 0, 0.25, 0], ["Zn", "4c", 0.2505, 0.2505, 0.375], ["Co", "4b", 0.5, 0.2574, 0], ["O", "8d", 0.033, 0.2735, 0.7498], ["O", "8d", 0.2718, 0.4824, 0.9813]], "relaxed_in": "r²SCAN+U (U = 2.3 eV on Co)", "starting_structure": "a calculated one from the Alexandria database"}, "values": {"gap_slope_with_pressure_meV_per_GPa": null, "gap_slope_with_log_volume_eV": null, "least_direct_gap_slope_with_log_volume_eV": 4.05, "log_moment_slope_with_log_volume": 1.44, "hydrostatic_bulk_modulus_GPa": 185}, "ground_state": {"method": "r²SCAN+U", "program": "dft", "energy_above_hull_meV_per_atom": 79, "band_gap_eV": 1.09, "magnetic_order": "antiferromagnetic"}, "notes_on_the_results": {"notes": ["With 2% less and more volume (steps of 0.02 in ln V), and the shape and atoms relaxed, in the same magnetic order, the pressure changes by +3.88 and −3.54 GPa, which is a bulk modulus of 185 GPa. Each 1% of volume changes a by 0.31% and c by 0.38%.", "The r²SCAN+U gap changes by −82 meV when squeezed and by +10 meV when stretched. Those make no single slope, as the bottom of the conduction bands moves to another k-point when stretched. The squeezed side alone gives a dE/d ln V of 4.08 eV and the stretched side 0.48, and neither counts as a result.", "The least direct gap changes by −82 meV when squeezed and by +80 meV when stretched, so its dE/d ln V is 4.05 eV and its dE/dP is −21.8 meV per GPa.", "The integral of the spin density's size, which is 0.20 μB per atom, changes by −2.75% when squeezed and by +3.02% when stretched, so d ln m/d ln V is 1.44."]}, "run_times": {"this_property": ["r²SCAN+U relaxation in a fixed cell, 5 runs (28 atoms, 150 k-points, spin-polarised): from 54 s (1 step) to 2.0 min (5 steps) on 16 vCPUs (AMD EPYC), summing to 7.5 min.", "r²SCAN+U single point with band energies, 3 runs (28 atoms, 150 k-points, bands at 22 k-points, spin-polarised): 37 to 40 s each on 16 vCPUs (AMD EPYC), summing to 1.9 min.", "Together these used 2.5 vCPU-hours."]}}